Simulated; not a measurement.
{"formula": "MgAg2Sb", "space_group": "P4/mmm", "property": "Bader charges", "method": {"name": "r²SCAN, with Bader's analysis of the density", "program": "our DFT code", "known_error": "In our tests on over 100 crystals, our DFT code's and VASP's mean charges of an element differed by 0.01 e in the median, and by about 0.3 e at most, in perchlorates, where our DFT code's match a calculation with all the electrons."}, "notes": ["A Bader charge is not an oxidation state: in a salt it's usually smaller, and in an alloy it also counts how the atoms share the space.", "Our own script averages the atoms' charges, and gives any maximum of the density on a bond between two like atoms of a non-metal or metalloid to those atoms.", "Electrons between the atoms, as in an electride, count as an atom's unless the density has a maximum there.", "The values leave out spin–orbit coupling."], "values": {"mean_charges_e": {"Mg": 1.6, "Ag": -0.35, "Sb": -0.9}, "mean_basin_volumes_Å3": {"Mg": 6.4, "Ag": 21.6, "Sb": 29.9}}, "structure": {"cell": {"a": 4.236, "c": 4.432}, "sites": [["Mg", "1a", 0, 0, 0], ["Ag", "2e", 0, 0.5, 0.5], ["Sb", "1c", 0.5, 0.5, 0]], "relaxed_in": "r²SCAN", "starting_structure": "a calculated one from the Alexandria database"}, "ground_state": {"method": "r²SCAN", "program": "our DFT code", "energy_above_hull_meV_per_atom": 104, "magnetic_order": "none"}, "run_times": {"this_property": ["Our DFT code, r²SCAN single point with Bader charges (4 atoms, 2,560 k-points): 29 s on 4 vCPUs (Intel Xeon)."]}}